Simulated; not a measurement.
{"formula": "Cs4ThMo4O16", "space_group": "P2/c", "property": "band gap", "method": {"name": "HSE06, without phonons or spin–orbit coupling, but for the values that name the coupling", "program": "dft"}, "notes": ["The change that spin–orbit coupling makes to the gap is from HSE06 made self-consistent with it."], "structure": {"cell": {"a": 12.74, "b": 6.637, "c": 11.504, "beta": 90.08}, "sites": [["Cs", "4g", 0.2105, 0.2493, 0.0823], ["Cs", "4g", 0.4491, 0.2361, 0.4172], ["Th", "2e", 0, 0.7553, 0.25], ["Mo", "4g", 0.0976, 0.2558, 0.4195], ["Mo", "4g", 0.3221, 0.2795, 0.7495], ["O", "4g", 0.0144, 0.4556, 0.3724], ["O", "4g", 0.0538, 0.1601, 0.5559], ["O", "4g", 0.098, 0.0591, 0.3144], ["O", "4g", 0.18, 0.319, 0.7502], ["O", "4g", 0.2239, 0.345, 0.4363], ["O", "4g", 0.3567, 0.0694, 0.6651], ["O", "4g", 0.3691, 0.2403, 0.8913], ["O", "4g", 0.3804, 0.4955, 0.69]], "relaxed_in": "r²SCAN", "starting_structure": "a measured one from the Crystallography Open Database"}, "values": {"band_gap_eV": 5.15, "gap_type": "direct", "valence_top_at": "Γ", "conduction_bottom_at": "Γ", "least_direct_gap_eV": 5.15, "band_gap_with_spin_orbit_eV": 5.14, "least_direct_gap_with_spin_orbit_eV": 5.14}, "ground_state": {"method": "r²SCAN", "program": "dft", "energy_above_hull_meV_per_atom": 0, "band_gap_eV": 4.11, "band_gap_with_spin_orbit_eV": 4.1, "magnetic_order": "none"}, "notes_on_the_results": {"on_the_method": {"known_error": "In our tests on 35 oxides of early transition metals to which it gave over 4 eV, HSE06's gap was always wider than the measured one, mostly an edge of absorption, by 1.0 eV on average."}}, "run_times": {"this_property": ["HSE06 single point with band energies, 2 runs (50 atoms): 29 s (4 k-points, bands at 1 k-point) and 55 s (8 k-points, bands at 6 k-points) on 32 vCPUs (AMD EPYC).", "HSE06+SOC single point with band energies (50 atoms, 4 k-points, bands at 1 k-point): 2.4 min on 32 vCPUs (AMD EPYC).", "Together these used 2.0 vCPU-hours."]}}